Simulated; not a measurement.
{"conductor": "MoSi2 (C11b)", "space_group": "I4/mmm (139)", "shape": "a free-standing (110) film", "atoms_in_the_bare_cut's_repeat": "Mo13Si26", "nominal_thickness_nm_at_r²SCAN's_lattice": 2.94, "series": ["The (110) films of MoSi2 (C11b)", "Conductors' bare films of about 3 nm in thickness"], "about": "The ballistic conductance counts the channels that are open along the current, with the atoms at rest. It's the most that this perfect periodic structure could pass, with ideal contacts, and isn't a resistivity: a real line conducts far less once it's longer than a mean free path, and roughness can scatter its surface's states most.", "method": "Plane-wave PAW DFT in VASP, in r²SCAN, PBEsol, RPBE and PBEsol+SOC, at 450 eV, with the datasets Si and Mo_pv, about 15 Å of vacuum and no dipole correction. The structure is r²SCAN's, and in PBEsol and RPBE it's scaled evenly to that method's own bulk volume, without being relaxed again. PBEsol+SOC adds spin–orbit coupling to PBEsol's converged potential, without further self-consistency. The self-consistent run, which gives the work function, has a Gaussian smearing of 0.06 eV, and k-points that span 60 Å or more. In its fixed potential we took the bands and their slopes at 580 k-points in r²SCAN, on a mesh that is 2 times as fine near the Fermi level. Our own script then continued each level linearly across its cell of that mesh, found the chemical potential at 300 K, and averaged the number of open channels over the electrons' energies. The bulk's values are calculated likewise, along the same direction. The nominal thickness is that of a layer that holds the conductor's atoms at the bulk's mean volume for an atom. The excess energy is at 0 K, over as much of the bulk crystal as its atoms make. 1 fΩ m² is 10⁻¹⁵ Ω m², and one quantum is 77.5 µS.", "structure_found_by": "It's a flat cut through the crystal. It keeps r²SCAN's bulk lattice along its plane, in the shortest repeat. PBEsol relaxed all its atoms, both as cut and from a shaken start with no symmetry. The shaken one ended no lower, to within 11 meV, so r²SCAN then relaxed the other. Longer repeats and other packings weren't searched, so it needn't be the lowest form, and a real film might reconstruct or break up. r²SCAN's relaxation has 0.1 eV of smearing, and k-points that span 40 Å or more. With those it also tried a start with parallel moments and one with mixed signs. No moment of 0.1 μB stayed that lowers the cell by 3 meV, so the final runs start with no spin.", "tests": "Our sums gave free electrons' exact conductance within 1% in one, two and three dimensions, but they can miscount at a node or a small gap, usually upwards, unless the mesh there is very fine. Several metals' bulk conductances are within about 1% of those that a second code, our DFT code, gave by another method, and CoSi's and CuAl2's within 3%. A finer mesh moved most tested bulks' by at most about 1%. In seven films, of Cu, Ru, Mo, NiAl, MoP, CoSi and NbAs, a cutoff of 600 eV, 5 Å more vacuum, denser k-points or a finer mesh for the bands moved r²SCAN's conductance by at most 1.1%, its excess energy by 0.4% and its work function by 0.03 eV (0.7%). ", "lab_check": "The conductance hasn't been checked against measurements. The work functions missed our check, on 24 clean faces of ten elements, in films of 1.5 nm or more, against Derry, Kern and Worth's recommended values (as arXiv:1902.07811 quotes them). On average r²SCAN's were 0.28 eV (5.9%) off, PBEsol's 0.20 eV (4.2%) and RPBE's 0.41 eV (8.7%), mostly too low, where our mark was 5%. Their changes between faces were 38 to 43% off, against a mark of 35%, though about 89% had the right sign.", "results": {"r²SCAN": {"ballistic_conductance_along": {"[1-1-1]": {"in_quanta_of_2e2_over_h_per_nm_of_width": 8.07, "per_area_of_the_cross_section_per_fOhm_m2": 0.212, "the_bulk's_per_fOhm_m2": 0.135, "over_the_bulk's": 1.57, "quanta_with_the_chemical_potential_shifted_by_eV": {"-0.2": 6.12, "-0.1": 5.95, "+0.1": 9.41, "+0.2": 8.92}, "conductivity_over_the_bulk's_if_all_states_had_one_lifetime": 1.02}, "[1-10]": {"in_quanta_of_2e2_over_h_per_nm_of_width": 8.05, "per_area_of_the_cross_section_per_fOhm_m2": 0.212, "the_bulk's_per_fOhm_m2": 0.113, "over_the_bulk's": 1.88, "quanta_with_the_chemical_potential_shifted_by_eV": {"-0.2": 5.32, "-0.1": 4.74, "+0.1": 11.5, "+0.2": 11.3}, "conductivity_over_the_bulk's_if_all_states_had_one_lifetime": 1.15}}, "density_of_states_at_the_chemical_potential_per_eV_and_atom_of_the_conductor": 0.201, "the_bulk's_density_of_states": 0.0679, "work_function_eV": 4.06, "excess_energy_eV_per_atom": 0.13, "excess_energy_per_nominal_surface_J_m2": 2.3}, "PBEsol": {"lengths_scaled_by": 0.9975, "ballistic_conductance_along": {"[1-1-1]": {"in_quanta_of_2e2_over_h_per_nm_of_width": 9.04, "per_area_of_the_cross_section_per_fOhm_m2": 0.238, "the_bulk's_per_fOhm_m2": 0.156, "over_the_bulk's": 1.53, "quanta_with_the_chemical_potential_shifted_by_eV": {"-0.2": 7.03, "-0.1": 6.84, "+0.1": 10.2, "+0.2": 9.78}, "conductivity_over_the_bulk's_if_all_states_had_one_lifetime": 1.03}, "[1-10]": {"in_quanta_of_2e2_over_h_per_nm_of_width": 9.25, "per_area_of_the_cross_section_per_fOhm_m2": 0.244, "the_bulk's_per_fOhm_m2": 0.122, "over_the_bulk's": 2.01, "quanta_with_the_chemical_potential_shifted_by_eV": {"-0.2": 6.29, "-0.1": 5.53, "+0.1": 12.0, "+0.2": 11.9}, "conductivity_over_the_bulk's_if_all_states_had_one_lifetime": 1.3}}, "density_of_states_at_the_chemical_potential_per_eV_and_atom_of_the_conductor": 0.218, "the_bulk's_density_of_states": 0.0801, "work_function_eV": 4.23, "excess_energy_eV_per_atom": 0.138, "excess_energy_per_nominal_surface_J_m2": 2.45}, "RPBE": {"lengths_scaled_by": 1.0085, "ballistic_conductance_along": {"[1-1-1]": {"in_quanta_of_2e2_over_h_per_nm_of_width": 8.51, "per_area_of_the_cross_section_per_fOhm_m2": 0.222, "the_bulk's_per_fOhm_m2": 0.145, "over_the_bulk's": 1.53, "quanta_with_the_chemical_potential_shifted_by_eV": {"-0.2": 6.85, "-0.1": 6.46, "+0.1": 9.7, "+0.2": 9.31}, "conductivity_over_the_bulk's_if_all_states_had_one_lifetime": 1.01}, "[1-10]": {"in_quanta_of_2e2_over_h_per_nm_of_width": 8.35, "per_area_of_the_cross_section_per_fOhm_m2": 0.218, "the_bulk's_per_fOhm_m2": 0.116, "over_the_bulk's": 1.88, "quanta_with_the_chemical_potential_shifted_by_eV": {"-0.2": 6.25, "-0.1": 5.13, "+0.1": 11.4, "+0.2": 11.1}, "conductivity_over_the_bulk's_if_all_states_had_one_lifetime": 1.19}}, "density_of_states_at_the_chemical_potential_per_eV_and_atom_of_the_conductor": 0.218, "the_bulk's_density_of_states": 0.0802, "work_function_eV": 4.0, "excess_energy_eV_per_atom": 0.116, "excess_energy_per_nominal_surface_J_m2": 2.02}, "PBEsol+SOC": {"lengths_scaled_by": 0.9975, "ballistic_conductance_along": {"[1-1-1]": {"in_quanta_of_2e2_over_h_per_nm_of_width": 8.76, "per_area_of_the_cross_section_per_fOhm_m2": 0.231, "the_bulk's_per_fOhm_m2": 0.155, "over_the_bulk's": 1.49, "quanta_with_the_chemical_potential_shifted_by_eV": {"-0.2": 6.88, "-0.1": 6.6, "+0.1": 10.0, "+0.2": 9.7}, "conductivity_over_the_bulk's_if_all_states_had_one_lifetime": 0.986}, "[1-10]": {"in_quanta_of_2e2_over_h_per_nm_of_width": 8.88, "per_area_of_the_cross_section_per_fOhm_m2": 0.234, "the_bulk's_per_fOhm_m2": 0.121, "over_the_bulk's": 1.94, "quanta_with_the_chemical_potential_shifted_by_eV": {"-0.2": 6.24, "-0.1": 5.4, "+0.1": 11.9, "+0.2": 11.8}, "conductivity_over_the_bulk's_if_all_states_had_one_lifetime": 1.23}}, "density_of_states_at_the_chemical_potential_per_eV_and_atom_of_the_conductor": 0.212, "the_bulk's_density_of_states": 0.08}}, "agreement_on_the_conductance_per_area": {"[1-1-1]": {"range_across_methods_as_percent_of_their_mean": 12, "it_is": "above the bulk's in every method"}, "[1-10]": {"range_across_methods_as_percent_of_their_mean": 14, "it_is": "above the bulk's in every method"}}, "inside_the_film": {"about": "In r²SCAN. The shares of the conductance along [1-1-1] weigh each state by its projections on the atoms' spheres, which favour d orbitals.", "layers": 13, "spacings_of_the_top_layers_in_the_bulk_and_here_A": [[2.265, 2.22], [2.265, 2.271], [2.265, 2.263]], "percent_of_the_conductance_by_layer_from_the_top": [["MoSi2", 26.5], ["MoSi2", 5.4], ["MoSi2", 4.7], ["MoSi2", 4.3], ["MoSi2", 3.9], ["MoSi2", 3.5], ["MoSi2", 3.4], ["MoSi2", 3.5], ["MoSi2", 3.9], ["MoSi2", 4.3], ["MoSi2", 4.7], ["MoSi2", 5.4], ["MoSi2", 26.5]]}, "structure_in_r²SCAN": {"repeat_A": [[4.5187, 0.0, 0.0], [2.2478, 3.9199, 0.0]], "currents'_directions": {"[1-1-1]": [1.0, 0.0, 0.0], "[1-10]": [0.501, -0.865, 0.0]}, "atoms_A": [["Si", 4.485, 2.598, 7.521], ["Si", 2.282, 1.322, 7.521], ["Mo", 0.0, 0.0, 7.603], ["Si", 1.112, 0.644, 9.754], ["Si", 5.655, 3.276, 9.754], ["Mo", 3.383, 1.96, 9.797], ["Si", 4.503, 2.608, 12.037], ["Si", 2.264, 1.312, 12.037], ["Mo", 0.0, 0.0, 12.045], ["Si", 1.116, 0.647, 14.301], ["Si", 5.65, 3.273, 14.301], ["Mo", 3.383, 1.96, 14.306], ["Si", 4.499, 2.606, 16.568], ["Si", 2.268, 1.314, 16.568], ["Mo", 0.0, 0.0, 16.569], ["Si", 1.115, 0.646, 18.834], ["Si", 5.652, 3.274, 18.834], ["Mo", 3.383, 1.96, 18.834], ["Si", 4.498, 2.606, 21.1], ["Si", 2.269, 1.314, 21.1], ["Mo", 0.0, 0.0, 21.1], ["Si", 1.115, 0.646, 23.366], ["Si", 5.652, 3.274, 23.366], ["Mo", 3.383, 1.96, 23.366], ["Si", 4.499, 2.606, 25.632], ["Si", 2.268, 1.314, 25.632], ["Mo", 0.0, 0.0, 25.631], ["Si", 1.116, 0.647, 27.899], ["Si", 5.65, 3.273, 27.899], ["Mo", 3.383, 1.96, 27.894], ["Si", 4.503, 2.608, 30.163], ["Si", 2.264, 1.312, 30.163], ["Mo", 0.0, 0.0, 30.155], ["Si", 1.112, 0.644, 32.446], ["Si", 5.655, 3.276, 32.446], ["Mo", 3.383, 1.96, 32.403], ["Si", 4.485, 2.598, 34.679], ["Si", 2.282, 1.322, 34.679], ["Mo", 0.0, 0.0, 34.597]]}, "run_times": ["r²SCAN relaxation of a bulk crystal, in VASP, 2 runs (3 atoms): 66 to 120 s each on 16 vCPUs (AMD EPYC).", "r²SCAN bands of a bulk crystal, in VASP (3 atoms): 1,870 s on 32 vCPUs (AMD EPYC).", "PBEsol relaxation of a bulk crystal, in VASP, 2 runs (3 atoms): 22 to 82 s each on 16 vCPUs (AMD EPYC).", "PBEsol bands of a bulk crystal, in VASP (3 atoms): 636 s on 32 vCPUs (AMD EPYC).", "RPBE relaxation of a bulk crystal, in VASP, 2 runs (3 atoms): 21 to 88 s each on 16 vCPUs (AMD EPYC).", "RPBE bands of a bulk crystal, in VASP (3 atoms): 575 s on 32 vCPUs (AMD EPYC).", "PBEsol bands with spin–orbit coupling of a bulk crystal, in VASP (3 atoms): 6,465 s on 32 vCPUs (AMD EPYC).", "PBEsol relaxation of a film, in VASP, 2 runs (39 atoms): 1,386 to 2,020 s each on 32 vCPUs (AMD EPYC).", "r²SCAN relaxation of a film, in VASP (39 atoms): 6,202 s on 32 vCPUs (AMD EPYC).", "r²SCAN single point of a film, in VASP, 2 runs (39 atoms): 3,068 to 5,457 s each on 32 vCPUs (Intel Xeon).", "r²SCAN bands of a film, in VASP (39 atoms): 17,538 s on 32 vCPUs (Intel Xeon).", "r²SCAN single point of a bulk crystal, in VASP (3 atoms): 159 s on 16 vCPUs (Intel Xeon).", "PBEsol bands of a film, in VASP (39 atoms): 8,519 s on 32 vCPUs (Intel Xeon).", "PBEsol single point of a bulk crystal, in VASP (3 atoms): 127 s on 16 vCPUs (AMD EPYC).", "RPBE bands of a film, in VASP (39 atoms): 8,714 s on 32 vCPUs (Intel Xeon).", "RPBE single point of a bulk crystal, in VASP (3 atoms): 90 s on 16 vCPUs (Intel Xeon).", "single point or bands in VASP, with no result as it passed its time limit: 60,004 s on 32 vCPUs (AMD EPYC).", "PBEsol bands with spin–orbit coupling of a film, in VASP (39 atoms): 41,113 s on 32 vCPUs (Intel Xeon)."]}